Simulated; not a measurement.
{"material": "amorphous B₆₀N₃₄H₆ at 2.889 g/cm³", "family": "covalent amorphous films", "design": {"base": "B", "second": "N", "second_percent": 34, "third": "H", "third_percent": 6, "fourth": null, "fourth_percent": 0, "packing": 92}, "nominal_atomic_percent": {"B": 60.0, "H": 6.0, "N": 34.0}, "method": "One cell of this glass, which learned potentials quenched from the melt and DFT then relaxed. One cell's values scatter about the glass's. Springs hindered gas molecules from forming while it was hot, and where there is Si they also hinder any O from bonding to C or H. The density is an input. So fast a quench leaves far more dangling bonds than a real film has, and the composition may really crystallise or unmix. VASP then calculated the cells in r²SCAN+rVV10 at one k-point, without spin. A cell counts as relaxed if no force is over 0.15 eV/Å. A learned potential proposes how the ions follow a strain or a field, and directions in which it slides are pinned. That can leave one cell's modulus a fifth too high. The moduli are Voigt's averages, an upper bound. Neighbours are counted within 0.4 Å of the sum of their covalent radii but not across four-membered rings, and their means are over the atoms other than hydrogen. The mean bond length averages each kind of bond's median, and leaves out bonds to hydrogen. The formation energy is from the elements' crystals and molecules, whose runs had their own cutoff and k-meshes, with no correction. The electrons' responses are plain r²SCAN's. The spectrum is of independent electrons on a finer mesh, with the empty bands raised by HSE06's shift. The index is at 633 nm, from ε∞ in a finite field, with that spectrum's dispersion. A defect's absorption can pull a cell's index below √ε∞.", "check_against_measurements": {"summary": "Against measurements on deposited films, at their measured densities, this method's mean error, and its root-mean-square error in a change, were: Young's modulus 15% high and 31% (9 cases, and 4 with no value); index 31% high and 76% (10 cases, and 7 with no value); dielectric constant κ 4% low and 23% (13 cases, and 1 with no value). Over amorphous materials of all sorts, they were 1% high and 2% for 50 bond lengths, and 1% high and 13% for 53 coordination numbers. The index did no better than predicting no change. No formation energy or thermal conductivity was compared.", "properties": {"Young's modulus": {"bar": "missed, with an error in a change of 31%, against a bar of 22% and 143% for predicting no change", "least_change_taken_as_resolved": "37%"}, "dielectric constant κ": {"bar": "missed, with an error in a change of 23%, against a bar of 15% and 40% for predicting no change", "least_change_taken_as_resolved": "27%"}, "mean bond length": {"bar": "missed, with an error in a change of 2.7% among films, against a bar of 2% and 22% for predicting no change", "least_change_taken_as_resolved": "4%"}, "mean coordination number": {"bar": "missed, with an error in a change of 13% (15% among films), against a bar of 10% and 69% for predicting no change", "least_change_taken_as_resolved": "17%"}}, "failed": {"refractive index": "an error in a change of 76%, against a bar of 3.5% and 18% for predicting no change"}}, "atoms_in_the_cell": {"B": 62, "H": 7, "N": 35}, "density_g_per_cm3": 2.889, "youngs_modulus_gpa": 514.256, "mean_coordination": 4.309, "mean_bond_length_angstrom": 1.62, "formation_energy_ev_per_atom": -0.509, "pressure_gpa": 9.528, "static_dielectric_constant": 9.902, "refractive_index": 2.688, "bulk_modulus_gpa": 276.564, "shear_modulus_gpa": 216.057, "electronic_dielectric_constant": 6.576, "hse06_gap_between_levels_at_gamma_ev": 1.498, "failures": [], "structure_from_the_learned_potential": {"cubic_cell_side_angstrom": 8.755, "positions_angstrom": {"B": [[4.163, 5.741, 6.54], [0.969, 4.037, 5.58], [8.16, 7.118, 2.137], [2.251, 1.123, 1.516], [2.659, 5.653, 4.311], [7.706, 5.013, 0.81], [4.094, 1.047, 4.01], [4.246, 3.291, 2.246], [4.394, 7.956, 0.944], [0.128, 5.968, 4.359], [1.258, 3.266, 7.231], [1.211, 0.394, 2.715], [3.51, 4.734, 2.032], [3.836, 1.691, 1.217], [6.324, 0.272, 4.806], [5.704, 3.366, 1.334], [0.202, 4.63, 7.439], [0.751, 0.337, 0.846], [1.715, 6.173, 6.592], [4.689, 3.625, 7.625], [5.247, 5.575, 0.169], [6.84, 0.753, 6.906], [0.186, 2.945, 1.926], [3.175, 7.898, 5.457], [3.241, 4.264, 8.302], [8.201, 0.199, 2.924], [2.291, 8.402, 7.76], [2.159, 1.569, 5.942], [3.59, 3.486, 5.337], [6.786, 7.478, 0.858], [3.244, 2.035, 2.801], [6.018, 5.51, 2.568], [1.599, 2.176, 2.629], [8.205, 7.435, 5.063], [0.614, 8.39, 6.002], [6.165, 7.707, 3.564], [1.291, 2.346, 0.816], [4.751, 7.852, 7.661], [8.383, 1.621, 0.54], [7.998, 4.605, 3.971], [1.759, 7.677, 3.338], [7.078, 6.571, 6.186], [2.954, 6.31, 8.734], [7.665, 0.157, 1.303], [4.115, 1.273, 6.597], [0.277, 1.947, 7.053], [5.792, 3.233, 3.476], [2.826, 1.923, 8.63], [5.17, 1.423, 8.661], [6.654, 5.055, 6.766], [6.798, 4.055, 5.361], [7.647, 1.708, 2.129], [0.142, 1.707, 3.343], [5.788, 0.999, 2.299], [7.696, 8.064, 6.616], [5.818, 2.659, 5.389], [5.805, 7.501, 5.527], [0.343, 6.927, 8.493], [1.069, 5.278, 2.435], [7.103, 2.997, 8.158], [8.307, 1.984, 4.926], [4.249, 2.784, 3.948]], "H": [[4.801, 5.657, 2.777], [1.943, 6.321, 0.617], [4.689, 5.104, 4.604], [4.034, 7.527, 1.986], [0.63, 7.935, 4.82], [5.597, 6.862, 4.362], [7.416, 7.097, 7.352]], "N": [[2.752, 1.12, 7.387], [6.555, 4.543, 3.7], [1.366, 5.45, 5.211], [8.75, 4.413, 1.842], [2.902, 5.573, 7.36], [7.789, 1.753, 7.792], [3.858, 5.028, 5.186], [2.143, 3.09, 5.803], [7.466, 8.32, 4.099], [7.689, 4.321, 8.096], [3.456, 7.778, 8.493], [0.632, 6.635, 2.916], [5.533, 7.136, 0.12], [8.354, 3.546, 5.026], [3.802, 5.276, 0.667], [5.296, 5.034, 7.414], [3.422, 0.683, 5.289], [0.591, 5.953, 7.505], [4.476, 7.242, 6.244], [4.579, 2.747, 6.35], [6.358, 2.36, 2.365], [6.637, 6.885, 2.421], [1.003, 8.204, 8.526], [1.969, 7.705, 6.422], [2.074, 3.247, 8.548], [6.821, 1.503, 5.507], [2.787, 7.175, 4.17], [6.222, 4.82, 1.219], [5.374, 0.325, 3.541], [0.671, 1.144, 5.907], [4.977, 0.655, 1.136], [2.398, 5.045, 2.903], [5.734, 2.797, 8.644], [8.052, 6.54, 0.7], [5.265, 0.59, 7.42]]}}, "structure_relaxed_by_dft": {"cubic_cell_side_angstrom": 8.755, "positions_angstrom": {"B": [[4.134, 5.729, 6.517], [0.941, 4.042, 5.555], [8.169, 7.089, 2.129], [2.218, 1.127, 1.607], [2.652, 5.674, 4.309], [7.688, 4.993, 0.864], [4.177, 1.082, 4.125], [4.222, 3.258, 2.171], [4.414, 7.943, 0.932], [0.112, 5.979, 4.35], [1.264, 3.256, 7.222], [1.219, 0.445, 2.81], [3.522, 4.726, 2.016], [3.787, 1.713, 1.24], [6.322, 0.234, 4.825], [5.672, 3.359, 1.315], [0.189, 4.621, 7.502], [0.857, 0.393, 0.82], [1.696, 6.155, 6.594], [4.725, 3.589, 7.607], [5.279, 5.575, 0.15], [6.882, 0.7, 6.889], [0.147, 2.937, 2.003], [3.154, 7.897, 5.474], [3.253, 4.251, 8.297], [8.171, 0.229, 2.957], [2.31, 8.39, 7.789], [2.147, 1.584, 5.959], [3.574, 3.486, 5.321], [6.817, 7.47, 0.866], [3.141, 2.234, 2.814], [5.985, 5.516, 2.547], [1.555, 2.232, 2.673], [8.201, 7.429, 5.07], [0.611, 8.363, 6.07], [6.131, 7.695, 3.555], [1.26, 2.369, 0.874], [4.763, 7.831, 7.642], [8.379, 1.594, 0.557], [8.087, 4.602, 3.677], [1.746, 7.703, 3.377], [7.057, 6.595, 6.077], [2.962, 6.295, 8.719], [7.77, 0.148, 1.33], [4.139, 1.282, 6.607], [0.28, 1.937, 7.066], [5.872, 3.235, 3.577], [2.896, 2.025, 8.576], [5.297, 1.36, 8.631], [6.497, 5.137, 6.455], [6.818, 4.068, 5.154], [7.647, 1.738, 2.143], [0.109, 1.706, 3.369], [5.634, 1.074, 2.328], [7.812, 8.017, 6.675], [5.803, 2.623, 5.338], [5.699, 7.443, 5.446], [0.282, 6.972, 8.429], [1.108, 5.342, 2.49], [7.163, 2.977, 8.222], [8.307, 1.969, 4.933], [4.243, 2.763, 3.946]], "H": [[4.763, 5.652, 2.747], [1.945, 6.295, 0.61], [4.66, 5.108, 4.572], [4.053, 7.519, 1.978], [0.639, 7.928, 4.852], [5.458, 6.838, 4.271], [7.402, 7.043, 7.336]], "N": [[2.783, 1.154, 7.405], [6.549, 4.576, 3.646], [1.353, 5.457, 5.196], [8.669, 4.419, 2.115], [2.896, 5.543, 7.353], [7.795, 1.716, 7.806], [3.839, 5.017, 5.168], [2.132, 3.1, 5.82], [7.447, 8.315, 4.083], [7.885, 4.176, 8.37], [3.481, 7.755, 8.484], [0.649, 6.687, 2.911], [5.56, 7.138, 0.115], [8.359, 3.552, 4.949], [3.823, 5.269, 0.64], [5.337, 5.007, 7.385], [3.419, 0.686, 5.307], [0.578, 5.942, 7.508], [4.443, 7.222, 6.235], [4.61, 2.745, 6.333], [6.334, 2.356, 2.383], [6.619, 6.894, 2.407], [1.051, 8.203, 8.578], [1.968, 7.706, 6.442], [2.029, 3.264, 8.578], [6.819, 1.501, 5.508], [2.797, 7.197, 4.177], [6.204, 4.815, 1.213], [5.324, 0.318, 3.517], [0.681, 1.13, 5.921], [4.97, 0.669, 1.107], [2.428, 5.078, 2.888], [5.761, 2.774, 8.637], [8.064, 6.518, 0.715], [5.299, 0.56, 7.407]]}}, "run_times": ["melt and quenches on learned NEPs in LAMMPS, and an anneal on PET-MAD-S 1.6, 6 runs (102 to 106 atoms): 5,806 to 6,211 s each on 4 vCPUs (AMD EPYC).", "r²SCAN+rVV10 relaxation in VASP, 6 runs (102 to 106 atoms): 343 to 1,263 s each on 16 vCPUs (AMD EPYC, Intel Xeon).", "r²SCAN response to a field in VASP, 4 runs (102 to 104 atoms): 439 to 918 s each on 16 vCPUs (AMD EPYC, Intel Xeon).", "r²SCAN+rVV10 force constants in VASP, 4 runs (102 to 104 atoms): 363 to 1,172 s each on 16 vCPUs (AMD EPYC, Intel Xeon).", "r²SCAN+rVV10 elastic constants in VASP, 6 runs (102 to 106 atoms): 447 to 1,070 s each on 16 vCPUs (AMD EPYC, Intel Xeon).", "HSE06 levels in VASP, 4 runs (102 to 104 atoms): 42 to 70 s each on 16 vCPUs (AMD EPYC, Intel Xeon).", "r²SCAN optical spectrum in VASP, 4 runs (102 to 104 atoms): 161 to 510 s each on 16 vCPUs (AMD EPYC, Intel Xeon)."]}